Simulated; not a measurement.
{"formula": "BaMgPdAg", "space_group": "R3m", "property": "optical response and colour of a metal", "method": {"name": "r²SCAN", "program": "dft", "known_error": "In our tests on 21 metals, its reflectance near 633 nm missed the measured one by 4 percentage points in the median, but by 19 to 28 in copper, TiN and AuAl₂, and in an earlier test by 38 in VN."}, "notes": ["The spectrum is that of independent particles, without local fields or spin–orbit coupling. The free electrons' damping isn't calculated, but taken as 0.1 eV. The transitions between bands are smeared by 0.1 eV, and their lifetimes, which would smooth peaks and dips, are left out.", "A reflectance is a flat surface's at normal incidence, and the colour is that of its mirror reflection in daylight. They and ε are means over polarisations. The film is free-standing and has that mean ε, and the sunlight is AM1.5G. The sphere is far smaller than the wavelength, and a value for a range is a mean over photon energy.", "r²SCAN puts the filled d bands of Ag too high, so any transitions from them begin too low, in a true metal by some tenths of an eV.", "The lowest plasmon is taken as the first energy at which ε₁ rises through zero with an ε₂ under 2, or under 5 if that zero is sharp. The strongest peak of energy loss can lie far higher."], "values": {"unscreened_plasma_energy_of_free_electrons_eV": 4.22, "least_unscreened_plasma_energy_over_polarisations_eV": 3.01, "polarisation_of_plasmon_and_onset": "across c", "lowest_plasmon_eV": 6.65, "interband_onset_eV": null, "reflectance_percent": {"450 nm": 49, "550 nm": 56, "633 nm": 62, "650 nm": 63}, "permittivity_at_633_nm": {"ε1": -6.3, "ε2": 6.8}, "interband_ε2": {"0.5 eV": 58, "0.75 eV": 49, "1 eV": 30, "1.25 eV": 17, "1.5 eV": 12, "2 eV": 6.4, "3 eV": 6.4, "5 eV": 2.6}, "plasmonic_quality_−ε1/ε2_at_633_nm": 0.92, "colour_CIELAB": {"L*": 80, "a*": 4, "b*": 8, "C*": 9}, "sunlight_absorbed_by_an_opaque_piece_percent": 38, "daylight_through_a_10_nm_film_percent": 50, "width_of_hyperbolic_range_eV": 0.0, "absorption_of_a_small_sphere_in_water_um2_per_um3": {"400 to 700 nm": 32, "700 to 1350 nm": 6.5}, "mean_interband_ε2_from_800_to_2500_nm": 32}, "structure": {"cell": {"a": 4.684, "c": 16.92}, "sites": [["Ba", "3a", 0, 0, 0], ["Mg", "3a", 0, 0, 0.4921], ["Pd", "3a", 0, 0, 0.8053], ["Ag", "3a", 0, 0, 0.1974]], "relaxed_in": "r²SCAN", "starting_structure": "a calculated one from the Alexandria database"}, "ground_state": {"method": "r²SCAN", "program": "dft", "energy_above_hull_meV_per_atom": 59, "magnetic_order": "none"}, "notes_on_the_results": {"notes": ["The free electrons' plasma energy is 4.22 eV (4.7 across c and 3.0 along c). The plasmon is given for light polarised across c, where the crystal conducts best. With the transitions between bands, the lowest plasmon lies at 6.65 eV, where that polarisation's ε₁ rises through zero and ε₂, with the free electrons' part, is 1.6. By axis, the lowest plasmons are: 6.65 eV across c and none under 8 eV (a zero at 1.42 eV is too damped) along c.", "Up to 8 eV, the mean ε₂ of the transitions between bands has local peaks of 59 at 0.6 eV and 8.1 at 2.6 eV. For light polarised across c, the ε₂ of the transitions between bands is already over 1 at 0.3 eV, the lowest energy that is looked at, so no onset is given. A clear window, in which it stays under 1 just above the plasmon, is looked for only where the plasmon lies under 5 eV.", "At 633 nm, by axis, ε is −11 + 6.2i across c and 3.5 + 8.2i along c. Depending on the polarisation, it reflects 77% across c and 33% along c, a contrast of 44 points.", "Between 0.5 and 5 eV, a small sphere of it in water absorbs with its most prominent peak at 4.60 eV, where its cross-section for each volume is 107 μm² per μm³ and ε is −1.6 + 2.4i for the polarisation that absorbs most. The sphere's plasmon needs ε₁ near −3.5 and a small ε₂.", "From 6.66 eV to 8 eV, the highest that is looked at, ε₁ is negative for one polarisation and positive for another, and that is the widest of several such stretches. But to count as hyperbolic it has to be larger in size than ε₂ in both, and no such range is 0.05 eV wide. Within that stretch it comes nearest at 7.55 eV, where ε is 0.44 + 1.7i across c and −0.53 + 2.0i along c."]}, "run_times": {"this_property": ["r²SCAN single point with independent-particle optics (4 atoms, 675 k-points, 70 bands, k·p interpolation between the k-points): 1.7 min on 4 vCPUs (Intel Xeon)."]}}